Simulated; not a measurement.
{"formula": "CsCrP2O2Se4S", "space_group": "C2", "property": "band gap", "method": {"name": "HSE06, without phonons or spin–orbit coupling", "program": "dft", "known_error": "In our tests on 44 magnetic insulators of 3d metals, HSE06 missed the measured gap, mostly an edge of absorption, by 0.7 eV on average, and was usually too wide."}, "notes": ["Whether the gap is direct is judged in the zone of the magnetic cell, which is twice as large as the crystal's primitive cell and folds its bands.", "HSE06 can hold up moments and open a false gap in a compound that is really a metal, as many with one d electron or a mixed valence are.", "The remaining notes are on the crystal's structure and ground state.", "r²SCAN+rVV10 can choose the wrong magnetic order, or give one to a crystal that really has none."], "caution": "The crystal's structure or ground state is in some doubt; see the notes after the results.", "structure": {"cell": {"a": 9.237, "b": 13.642, "c": 4.226, "beta": 93.69}, "sites": [["Cs", "2a", 0, 0, 0], ["Cr", "2b", 0, 0.7389, 0.5], ["P", "4c", 0.2085, 0.29, 0.3051], ["O", "4c", 0.1558, 0.8428, 0.5298], ["Se", "4c", 0.1224, 0.417, 0.9758], ["Se", "4c", 0.1849, 0.6648, 0.9242], ["S", "2b", 0, 0.2383, 0.5]], "relaxed_in": "r²SCAN+rVV10", "starting_structure": "a calculated one from the Open Quantum Materials Database"}, "values": {"band_gap_eV": 0.92, "gap_type": "indirect, but nearly direct", "least_direct_gap_eV": 0.94}, "ground_state": {"method": "r²SCAN+rVV10", "program": "dft", "energy_above_hull_meV_per_atom": 377, "band_gap_eV": 0.4, "magnetic_order": "antiferromagnetic"}, "notes_on_the_results": {"notes": ["The remaining notes are on the crystal's structure and ground state.", "The crystal's relaxation moved far from the starting structure.", "Started from a learned potential's guess instead, DFT relaxes the crystal into another form, with space group C2 and 25.01 Å³ per atom, which is 192 meV per atom lower, and which the energy above the hull doesn't count."]}, "run_times": {"this_property": ["HSE06 single point with band energies (22 atoms, 16 k-points, bands at 4 k-points, spin-polarised): 6.4 min on 16 vCPUs (Intel Xeon).", "HSE06 single point with band energies (22 atoms, 16 k-points, bands at 4 k-points, spin-polarised): 82 s on 32 vCPUs (Intel Xeon).", "PBEsol+U single point, 2 runs (22 atoms, 8 k-points, spin-polarised): 8 to 10 s each on 4 vCPUs (AMD EPYC).", "PBEsol+U search for the lowest filling of the orbitals (22 atoms, 8 k-points, spin-polarised, light settings): 27 s on 4 vCPUs (AMD EPYC).", "Together these used 2.5 vCPU-hours."]}}